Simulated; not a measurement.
{"formula": "Ba2CuMnAl2F14", "space_group": "C2/c", "property": "refractive index and optical absorption", "method": {"name": "r²SCAN+U by independent particles, moved to HSE06's gap, without excitons, local fields, phonons or spin–orbit coupling", "program": "dft", "known_error": "We have no test on magnets, and in our tests on 54 other crystals with direct gaps over 1.2 eV, it missed the refractive index measured below the gap by 3% on average."}, "notes": ["The onsets share the error of HSE06's gap. In our tests on 44 magnetic insulators of 3d metals, HSE06 missed the measured gap, mostly an edge of absorption, by 0.7 eV on average, and was usually too wide.", "Coordinates of k are in the reciprocal axes of the conventional cell.", "The remaining notes are on the crystal's structure and ground state.", "r²SCAN+U can choose the wrong magnetic order, or give one to a crystal that really has none."], "caution": "Some of these results are doubtful; see the notes after them.", "values": {"refractive_index_at_long_wavelengths": 1.48, "electronic_permittivity": 2.18, "refractive_index_at_589_nm": 1.49, "refractive_index_at_589_nm_by_polarisation": {"at 9° from a": 1.47, "along b": 1.48, "nearly perpendicular to the ab plane": 1.51}, "birefringence_at_long_wavelengths": 0.028, "birefringence_at_589_nm": 0.033, "abbe_number": 89, "onset_of_direct_absorption_at_1_per_μm_eV": 4.75, "onset_above_band_gap_eV": 0.49, "onset_of_direct_absorption_at_10_per_μm_eV": 4.86, "direct_absorption_at_589_nm_per_μm": 0, "efficiency_of_an_ideal_solar_cell_0.5_μm_thick_by_direct_absorption_percent": 0.0}, "structure": {"cell": {"a": 13.67, "b": 5.186, "c": 14.303, "beta": 91.98}, "sites": [["Ba", "8f", 0.1895, 0.4424, 0.1204], ["Cu", "4a", 0, 0, 0], ["Mn", "4e", 0, 0.9279, 0.25], ["Al", "8f", 0.1185, 0.4865, 0.3743], ["F", "8f", 0.0036, 0.4226, 0.6567], ["F", "8f", 0.0567, 0.0475, 0.1211], ["F", "8f", 0.0821, 0.3027, 0.4757], ["F", "8f", 0.116, 0.2131, 0.2965], ["F", "8f", 0.131, 0.2329, 0.9518], ["F", "8f", 0.1581, 0.3029, 0.7797], ["F", "8f", 0.244, 0.4225, 0.4063]], "relaxed_in": "r²SCAN+U (U = 1.7 eV on Mn)", "starting_structure": "a calculated one from the Materials Project"}, "ground_state": {"method": "r²SCAN+U", "program": "dft", "energy_above_hull_meV_per_atom": 0, "magnetic_order": "ferrimagnetic", "kind_of_order_is_decided_in_this_method": false}, "notes_on_the_results": {"notes": ["Every transition is moved up by 2.66 eV, which makes the least direct gap 4.28 eV, as in HSE06. That is also its band gap, to within 0.02 eV.", "The transition across r²SCAN+U's least direct gap, at the zone-boundary point k = (1, 0, 0), is forbidden or nearly so: its Kane energy 2|p|²/m is under 0.01 eV. No transition at that point up to 3.0 eV higher has a mean Kane energy of 1 eV.", "Direct absorption that is under 1 per μm, but can still matter in a thick piece, begins at the least direct gap of 4.28 eV.", "Some polarisation reaches 1 per μm at 4.73 eV, but from 6.13 to 6.80 eV none does, and only at 6.94 eV do they all. The first polarisation lies nearly perpendicular to the ab plane and the last at 42° from c, 35° apart. In between, the strongest absorption falls back to 0.00 per μm, at 6.26 eV.", "Up to 11 eV, the mean ε₂, smoothed by 0.1 eV, has peaks of 0.26 at 4.9 eV, 0.25 at 7.3 eV and 0.23 at 9.1 eV.", "The shift exceeds the gap that it corrects, so the strength of the absorption near the edge is uncertain. Where that absorption is strong, the index is uncertain too, even at long wavelengths. In a magnet one shift for all transitions is crude, and those within an ion's own shell, which colour many such crystals, are missing.", "A weaker band lies below the main absorption, and the onset at 1 per μm may be either's.", "The remaining notes are on the crystal's structure and ground state.", "The magnetic order is undecided, since the lowest states are too close to rank with confidence.", "The crystal has moments on Cu, which has no U, and in our tests on such compounds the gap in r²SCAN+U was typically a third of HSE06's."]}, "run_times": {"this_property": ["HSE06 single point with band energies (40 atoms, 15 k-points, bands at 5 k-points, spin-polarised): 94 s on 16 vCPUs (AMD EPYC).", "r²SCAN+U single point with independent-particle optics (40 atoms, 80 k-points, 40-point k-mesh for the optics, 304 bands, k·p interpolation between the k-points, spin-polarised): 2.1 min on 16 vCPUs (AMD EPYC).", "r²SCAN+U single point with independent-particle optics (40 atoms, 80 k-points, 1 k-point for the optics, 85 empty bands, spin-polarised): 1.9 min on 16 vCPUs (AMD EPYC).", "Together these used 89 vCPU-minutes."]}}